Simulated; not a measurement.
{"material": "Pbam PbZrO₃(001), distorted by relaxation, on P-6m2 WN(10-12)", "what": "A dielectric film's permittivity, and the inverse capacitance of its ideal interface, calculated in r²SCAN+rVV10", "check_against_measurements": "The interface capacitance from this method failed its check against measurements, so it is only an ideal, abrupt interface's and shouldn't be taken for a real device's. On six measured capacitors it did worse than guessing, being about 60 m²/F too low for two of amorphous Al₂O₃, for which sapphire stood in, and from 7 too low to 9 too high for the others. The permittivities were far better than guessing, but also missed the bars that were set beforehand: the static one through a few crystals with soft modes, and the electronic one narrowly.", "cell": {"method": "Both lattices are from r²SCAN+rVV10 in VASP, and the electrode is strained to fit the film. This is the pair's smallest fit, whose faces needn't be those that would grow. The learned potential PET-MAD, with D3's dispersion, relaxed 30 placings and chose the endings and how the two lie. r²SCAN+rVV10 in our DFT code then relaxed the stack to 0.01 eV/Å, within any symmetry that it nearly had, and with the electrode's last 3 Å held where that potential left it. The DFT runs have no spin. It wasn't searched for unstable modes, and nothing tests whether the two would react.", "film": {"bulk_lattice_lengths_A": [5.88, 11.804, 8.193], "atoms": 120, "thickness_between_outer_atoms_A": 23.1, "plane_at_the_interface_before_relaxing": "4 Zr and 4 O"}, "electrode": {"bulk_lattice_lengths_A": [2.845, 2.845, 2.888], "atoms": 64, "thickness_between_outer_atoms_A": 9.0, "plane_at_the_interface_before_relaxing": "4 W", "strain_in_the_plane": "+3.4% and +3.3%"}, "shortest_distance_across": "1.94 Å, from the electrode's W to the film's O"}, "warnings": ["Some of these results are doubtful; see the notes after them."], "definitions": "The permittivity is along the film's normal. For a film of thickness t, 1/C per area is t/(ε ε₀) plus this one interface's inverse capacitance, and a capacitor's other interface adds its own. t counts from where the film would begin if all its atoms had the density of its middle, and each Å by which that plane is moved into the film adds 11.29/ε m²/F. A negative value only means that the film acts thinner than t. The added oxide thickness is the same quantity in Å of SiO₂. The electrode's imperfect screening is included. A small part of that, the Fermi level's rise within its bands, was worked out from its levels outside the program. Here t counts from 0.81 Å above the electrode's highest atom. Our DFT code's own output counts t from the input's dielectric_boundary, midway between the two sides, and lacks that small part, so it prints another value.", "with_relaxed_ions": {"method": "r²SCAN+rVV10, on 5×2 k-points with 0.15 eV of Gaussian smearing. A charged sheet over the film draws in 3×10¹² electrons per cm², and the values come from a straight line through the potential's change in the film. The ions relax in its field, at 0 K, with the film free along its normal and in shear but clamped in its plane. Constant forces cancel those that the first relaxation left.", "program": "Our DFT code (PAW, 500 eV)", "known_error": "The permittivity was a median of 4% from measurements at room temperature, on 39 crystals, but four of the five measured above 30 came out 18 to 110% too high. The inverse capacitance failed its check, and in trials on about 40 stacks a thicker film, a tighter relaxation or an electrode's finer k-mesh moved it by up to 0.8 m²/F, but for one that then fell into another structure.", "warnings": ["Some of these results are doubtful; see the notes after them."], "errors_from_the_lines_bend_and_any_leak_alone": {"permittivity": 30.0, "inverse_capacitance_m2_per_F": 0.6}, "static_permittivity": 86.6, "inverse_interface_capacitance_m2_per_F": 0.2, "added_oxide_thickness_A": 0.1, "notes_on_the_results": {"warnings": ["The gate stack's results may be inaccurate because the permittivity varies by 37.8% near the middle of the film. Use a thicker film of one material.", "So high a permittivity rests on a soft mode, and is very sensitive to the lattice and the temperature."]}}, "with_frozen_ions": {"method": "r²SCAN+rVV10, on 5×2 k-points with 0.15 eV of Gaussian smearing. A charged sheet over the film draws in 3×10¹² electrons per cm², and the values come from a straight line through the potential's change in the film. The ions are frozen.", "program": "Our DFT code (PAW, 500 eV)", "known_error": "The permittivity was 5% too high on average, against 36 measured crystals. This inverse capacitance wasn't compared with measurements. A k-mesh twice as fine moved it by up to 0.3 m²/F on ten electrodes. VASP repeated it within 0.5 on five of the six stacks that had a value in both codes.", "errors_from_the_lines_bend_and_any_leak_alone": {"permittivity": 0.05, "inverse_capacitance_m2_per_F": 0.2}, "electronic_permittivity": 5.73, "inverse_interface_capacitance_m2_per_F": -0.4, "added_oxide_thickness_A": -0.1}, "bulk_crystal": {"method": "The dielectric response of the film's bulk crystal in r²SCAN+rVV10, along the film's normal, at 0 K and in a fixed cell", "program": "our DFT code", "known_error": "Against measurements, the electronic value was 5% too high on average (41 crystals). The static one was a median of 5% off (43), but up to 60% too high where a mode is soft, and over three times too high in rutile.", "warnings": ["Some of these results are doubtful; see the notes after them."], "pressure_at_this_lattice_GPa": -0.1, "static_permittivity": 89.1, "electronic_permittivity": 5.72, "notes_on_the_results": {"warnings": ["The static dielectric tensor may be off by 0.3% because a polar mode is soft. Rerun with .accuracy('high') and without any SCF tolerance, then compare the two tensors."]}}, "structure": {"about": "As relaxed above. The first 120 atoms are the film's.", "cell_in_the_plane_A": [[5.88, 0.0], [0.0, 11.804]], "symbols": "Pb Pb Pb Pb O O O O O O O O Zr Zr Zr Zr O O O O Pb Pb Pb Pb O O O O O O O O Zr Zr Zr Zr O O O O Pb Pb Pb Pb O O O O O O O O Zr Zr Zr Zr O O O O Pb Pb Pb Pb O O O O O O O O Zr Zr Zr Zr O O O O Pb Pb Pb Pb O O O O O O O O Zr Zr Zr Zr O O O O Pb Pb Pb Pb O O O O O O O O Zr Zr Zr Zr O O O O N W N W N W N W N W N W N W N W N W N W N W N W N W N W N W N W N W N W N W N W N W N W N W N W N W N W N W N W N W N W N W N W", "positions_A": "0.80 1.55 39.83; 4.75 10.01 39.50; 3.74 4.27 39.83; 1.81 7.61 39.50; 1.20 9.81 39.54; 4.58 2.22 39.37; 4.14 7.81 39.54; 1.64 3.60 39.37; 0.28 0.28 37.94; 3.22 5.54 37.94; 0.26 6.08 37.72; 3.20 11.54 37.72; 4.47 7.24 37.59; 1.41 4.37 37.44; 4.35 1.45 37.44; 1.53 10.38 37.59; 5.45 9.14 37.45; 0.01 2.98 36.94; 2.95 2.84 36.94; 2.51 8.48 37.45; 1.24 1.53 35.43; 4.59 10.23 35.46; 4.18 4.29 35.43; 1.65 7.40 35.46; 1.14 10.46 35.52; 4.69 0.94 35.45; 4.08 7.17 35.52; 1.75 4.88 35.45; 0.08 2.86 33.76; 5.60 9.01 33.56; 2.66 8.61 33.56; 3.02 2.96 33.76; 1.40 4.41 33.41; 4.43 7.32 33.43; 1.49 10.30 33.43; 4.34 1.41 33.41; 0.04 5.93 33.25; 2.98 -0.11 33.25; 0.04 0.00 33.04; 2.98 5.82 33.04; 1.16 1.39 31.30; 4.68 10.26 31.44; 4.10 4.42 31.30; 1.74 7.36 31.44; 1.30 9.92 31.36; 4.54 1.80 31.39; 4.24 7.70 31.36; 1.60 4.02 31.39; -0.03 -0.04 29.71; 2.91 5.86 29.71; -0.06 5.83 29.49; 2.88 -0.01 29.49; 4.43 7.33 29.32; 1.39 4.40 29.34; 4.33 1.42 29.33; 1.49 10.29 29.32; 5.69 8.93 29.04; 0.20 2.74 29.11; 3.14 3.07 29.11; 2.75 8.69 29.04; 1.20 1.47 27.28; 4.63 10.23 27.27; 4.14 4.35 27.29; 1.69 7.40 27.28; 1.14 10.67 27.27; 4.69 1.11 27.28; 4.08 6.95 27.27; 1.75 4.71 27.28; 0.19 2.74 25.45; 5.69 8.93 25.52; 2.74 8.69 25.52; 3.13 3.08 25.46; 1.39 4.39 25.23; 4.44 7.33 25.22; 1.49 10.29 25.23; 4.33 1.43 25.22; -0.06 5.83 25.06; 2.89 -0.02 25.06; -0.04 -0.06 24.84; 2.89 5.87 24.83; 1.14 1.40 23.21; 4.67 10.33 23.14; 4.10 4.41 23.22; 1.74 7.31 23.15; 1.30 9.93 23.18; 4.54 1.79 23.17; 4.23 7.73 23.19; 1.59 3.99 23.19; 0.00 -0.02 21.48; 2.92 5.86 21.53; 5.87 5.87 21.35; 2.95 11.73 21.30; 4.45 7.34 21.14; 1.40 4.38 21.16; 4.32 1.44 21.12; 1.49 10.29 21.13; 5.68 8.97 20.89; 0.11 2.80 20.84; 3.05 3.02 20.85; 2.73 8.66 20.89; 1.21 1.44 19.12; 4.55 10.32 19.08; 4.22 4.37 19.09; 1.67 7.35 19.11; 1.25 10.67 19.06; 4.62 1.02 19.06; 4.15 6.95 19.11; 1.64 4.78 19.12; 0.01 2.87 17.47; 5.80 8.88 17.46; 2.86 8.79 17.48; 2.99 2.95 17.46; 1.44 4.27 17.17; 4.40 7.49 17.08; 1.45 10.20 17.08; 4.37 1.52 17.00; -0.08 5.84 16.96; 2.98 11.69 16.81; 5.79 11.69 16.76; 2.99 5.82 16.90; 5.85 8.40 6.00; 4.38 9.50 6.70; 4.38 11.69 7.10; 2.91 7.21 7.72; 5.85 9.57 8.32; 4.38 11.02 9.07; 4.38 7.27 9.35; 2.91 8.73 10.20; 5.85 11.02 10.75; 4.38 6.60 11.42; 4.37 8.76 11.74; 2.90 10.07 12.76; 5.85 6.56 12.99; 4.37 7.94 13.83; 4.37 10.02 14.21; 2.70 0.03 14.79; 5.85 2.50 6.00; 4.38 3.60 6.70; 4.38 5.78 7.10; 2.91 1.31 7.72; 5.85 3.66 8.32; 4.38 5.12 9.04; 4.38 1.35 9.37; 2.92 2.80 10.19; 5.84 5.17 10.67; 4.38 0.69 11.45; 4.38 2.97 11.74; 2.91 4.36 12.65; 5.82 0.97 12.99; 4.38 2.25 13.80; 4.38 4.31 14.16; 2.69 5.89 14.98; 2.91 8.40 6.00; 1.43 9.50 6.70; 1.44 11.69 7.10; 5.85 7.21 7.72; 2.91 9.57 8.32; 1.44 11.02 9.07; 1.44 7.27 9.35; 5.85 8.73 10.20; 2.90 11.02 10.74; 1.44 6.58 11.41; 1.44 8.71 11.73; 5.85 10.06 12.76; 2.91 6.57 12.98; 1.43 7.92 13.88; 1.43 9.96 14.35; 0.21 0.03 14.79; 2.91 2.50 6.00; 1.43 3.60 6.70; 1.44 5.78 7.10; 5.85 1.31 7.72; 2.91 3.66 8.32; 1.44 5.12 9.04; 1.44 1.35 9.36; 5.84 2.80 10.19; 2.91 5.17 10.66; 1.44 0.68 11.45; 1.44 2.90 11.71; 5.85 4.36 12.65; 2.94 0.96 12.99; 1.44 2.21 13.79; 1.44 4.22 14.23; 0.19 5.89 15.00"}, "notes_on_the_results": {"warnings": ["In the film's middle, bonds have changed by 0.05 Å rms and the spacing by −0.1%. So it is no longer quite the named crystal."]}, "run_times": ["structure search with the learned potential PET-MAD and D3 (184 atoms): 618 s on 16 vCPUs (AMD EPYC).", "r²SCAN+rVV10 relaxation of the stack in our DFT code (184 atoms): 984 s on 32 vCPUs (AMD EPYC).", "r²SCAN+rVV10 gating of the stack with frozen ions in our DFT code (184 atoms): 514 s on 32 vCPUs (AMD EPYC).", "r²SCAN+rVV10 gating of the stack with relaxed ions in our DFT code (184 atoms): 4,793 s on 60 vCPUs (Intel Xeon).", "r²SCAN+rVV10 dielectric response of the bulk crystal in our DFT code (40 atoms): 310 s on 32 vCPUs (AMD EPYC)."]}